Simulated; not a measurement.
{"formula": "Cr3B2", "space_group": "P4/mbm", "property": "surface energy and work function", "of": {"face": "(1 0 0)", "termination": "half a plane of Cr, with B at 0.64 Å beneath it as cut"}, "method": {"name": "r²SCAN on a slab", "program": "dft", "known_error": "In our r²SCAN tests on four faces of Fe and Ni, work functions were 0.25 to 1.0 eV too low, and Fe's mean surface energy matched measurement; other magnets' are untested."}, "notes": ["The slab was started in the crystal's magnetic order, and no other was tried at the face.", "The surface stress is rough: in our test on one face of a metal, it went from 0.8 to 1.9 N/m with the mesh and the thickness.", "The moments are sizes, for each element's outermost atoms, however deep those lie. Each is within a sphere whose radius is about 0.4 of its atom's shortest bond, so a change in that bond at the face changes the value by that alone.", "The cut leaves half of one plane on each side, and a face that ends in a whole plane can have very different values.", "The cut breaks 43.8 Cr–Cr (2.50 to 2.91 Å), 37.5 Cr–B (2.19 to 2.24 Å) and 6.3 B–B (1.81 Å) bonds per nm², for the two new faces together.", "The slab is bare and stoichiometric. A learned potential (PET-OMat) chose its cut and starting positions, from which r²SCAN relaxed it. A reconstruction may have been missed, and no other thickness was tried.", "The remaining notes are on the crystal's structure and ground state.", "r²SCAN puts the magnetic metals Cr, Fe and Co too low in energy beside many of their compounds, so one that has been made can seem unstable, most of all where that element is among its competing phases.", "r²SCAN can give a metal moments that are too large, or that the real one lacks, and can choose the wrong order."], "caution": "The crystal's structure or ground state is in some doubt; see the notes after the results.", "structure": {"cell": {"a": 5.561, "c": 2.874}, "sites": [["Cr", "2a", 0, 0, 0], ["Cr", "4h", 0.1766, 0.6766, 0.5], ["B", "4g", 0.3853, 0.8853, 0]], "relaxed_in": "r²SCAN", "starting_structure": "a calculated one, made by putting other elements into a structure from the Materials Project or the Crystallography Open Database and relaxing it with the learned potential PET-OMat", "slab": {"atoms": 40, "thickness_A": 11.1, "surface_cell": {"a": 2.87, "b": 11.12, "gamma": 90.0}}}, "values": {"surface_energy_J_per_m2": 3.33, "work_function_eV": 4.48, "tensile_surface_stress_averaged_over_directions_N_per_m": 2.2, "outer_atoms_move_out_from_slab_middle_A": {"Cr": 0.22}, "moment_within_spheres_of_topmost_atoms_μB": {"Cr": 3.19}, "their_moment_within_spheres_in_the_crystal_μB": {"Cr": 1.01}}, "ground_state": {"method": "r²SCAN", "program": "dft", "energy_above_hull_meV_per_atom": 34, "magnetic_order": "ferrimagnetic"}, "notes_on_the_results": {"notes": ["Another cut of this face gives 3.35 J/m², as the mean of its two sides.", "The remaining notes are on the crystal's structure and ground state.", "In its magnetic order, a distortion shifts atoms by up to 0.01 Å, which is averaged out in the structure that is given."]}, "run_times": {"this_property": ["The learned potential PET-OMat, first guess at the structure, which DFT may not use (20 atoms): 7 s on 4 vCPUs (Intel Xeon).", "The learned potential PET-OMat, screening and relaxations of candidate slabs, 4 runs: from 90 s (at most 96 atoms, 1 face) to 3.1 min (at most 145 atoms, 6 faces) on 16 vCPUs, summing to 7.9 min.", "r²SCAN relaxation in a fixed cell, 5 runs (spin-polarised, cell with vacuum): from 87 s (40 atoms, 65 k-points, 5 steps) to 8.8 min (120 atoms, 16 k-points, 6 steps) on 16 vCPUs (AMD EPYC), summing to 18 min.", "r²SCAN single point, 8 runs (spin-polarised): from 48 s (20 atoms, 1,197 k-points) to 7.8 min (120 atoms, 36 k-points, cell with vacuum) on 16 vCPUs (AMD EPYC), summing to 20 min.", "Together these used 12 vCPU-hours.", "These runs were for 5 cuts of its faces together."]}}